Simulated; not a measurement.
{"material": "amorphous SiO₂/largely crystalline HfO₂ with an oxide layer of 75% Ta and 25% Y", "family": "dipole layers between amorphous silica and largely crystalline hafnia", "design": {"dopant": "Ta", "codopant": "Y", "share": 25}, "added_cations_1e14_per_cm2": {"Ta": 5.44, "Y": 1.81}, "method": "Learned potentials made this structure. NEP89 quenched the two films, and PET-MAD relaxed them, and then, with every mass set to 25 u, melted the middle of the stack at 5000 K, held it at 3200 K for 4.5 ps, cooled it to 1400 K in 9 ps and then to 100 K, and relaxed it. r²SCAN at 500 eV (PAW, Γ point, dipole correction) then relaxed it for up to 12 steps, towards 0.12 eV/Å. Atoms tagged 0 stayed where the potentials put them, and those tagged 2 moved as one body. The undoped stacks' and crystalline oxides' values were calculated beforehand in the DFT code, with the same PAW files. A threshold shift is the vacuum step of a blank, which is the same stack with a layer of HfO₂, less this stack's.", "check_against_measurements": "This method missed its check: for six elements, differences between mean shifts were 0.32 V off, where 0.25 was allowed and predicting no change gives 0.44. That supports a large change's direction, and not its size. The other quantities are unchecked. Measured with Y alone, in other stacks: −0.14 V for 0.1 nm of its oxide, and −0.22 V for 0.7 nm (Zheng et al., IEEE Transactions on Electron Devices, 2022).", "limits": "There is no silicon channel, gate metal or fixed charge, and the layer was put at the interface by hand. The potentials have no explicit long-range electrostatics. PET-MAD's energies favour large dipoles more than r²SCAN's do, so it probably exaggerates differences between layers. The slab's free faces can set its gap. The melt's height is fixed by an assumed volume for each oxide, which the added thickness mostly repeats.", "note": "This is one small glass. Its step scatters from glass to glass by 0.6 to 1.2 V, depending on the layer, so only the mean of many is a prediction. A state's shares are as the DFT code divides it among the atoms, and another division would give other shares.", "zero_of_the_shifts": "The blank only adds HfO₂ to HfO₂, which should shift nothing, yet its vacuum step lies 0.26 ± 0.05 V from that of the stack with no layer, for an unknown cause. So the zero of these shifts is unsure by about that much, and those from the blank were mostly more negative than the measured ones. This layer's mean shift is negative from the blank and positive from the stack with no layer, so the calculation doesn't show which way it moves a threshold.", "threshold_shift_of_all_cells_V": {"mean": -0.207, "standard_error": 0.069, "cells": 126, "mean_from_the_stack_with_no_layer": 0.056}, "r2SCAN": {"vacuum_step_hafnia_less_silica_eV": -2.673, "slab_gap_eV": 3.811, "highest_filled_state_shares": {"O": 0.95, "Si": 0.03, "Hf": 0.0, "Ta": 0.0, "Y": 0.01}, "lowest_empty_state_shares": {"O": 0.39, "Si": 0.0, "Hf": 0.6, "Ta": 0.0, "Y": 0.0}, "threshold_shift_V": 0.67, "largest_force_left_eV_per_angstrom": 0.12, "dopants": {"Ta": {"effective_coordination_number": 4.66, "oxygen_bond_angstrom": 1.915, "share_of_its_oxygens_on_Si": 0.3, "share_of_its_oxygens_on_Hf": 0.48}, "Y": {"effective_coordination_number": 6.28, "oxygen_bond_angstrom": 2.306, "share_of_its_oxygens_on_Si": 0.33, "share_of_its_oxygens_on_Hf": 0.5}}, "Si_O_Si_bridges": 42, "oxygens_on_one_Si": 12, "O_O_bonds": 0}, "structure_from_the_learned_potentials": {"cell_angstrom": [10.5, 10.5, 30.0], "elements": "O O Si O Si Si Si O O O O Si O O O O O O O Si O Si O Si O Si Si O O Si O Si O O O O O Si O O Si O Si Si O O Si O O O O Si Si O O O Si O Si O O O O O O O O Si O Si Si O Hf O O Hf O Hf O O Hf O Hf O O O O O Hf Hf O O Hf O O O O Hf O O Hf O O O O O O O Hf Hf O O O O Hf O Hf O Hf Hf O O Hf Hf Hf O O Hf O O Hf O Hf O O O O Hf O Hf O O O O O Ta Y O Y Ta Ta O Ta O O O O O O O O O O O O O O Ta O Ta", "tags": "01110001101101101001010101101101101111000100010111111011000110001001110122111111122221211221121121211211112212212122222112221121222221112211212111111111111111111111111111", "positions_angstrom": [[1.367, 3.552, 9.072], [1.422, 6.23, 13.648], [6.941, 4.802, 9.586], [5.191, 4.584, 12.74], [2.68, 0.043, 7.277], [1.785, 3.06, 7.576], [7.221, 2.867, 5.961], [4.417, 9.651, 13.238], [8.935, 9.13, 10.985], [1.906, 1.447, 7.509], [6.313, 9.211, 11.371], [4.872, 8.746, 12.01], [5.672, 4.278, 8.664], [0.995, 7.487, 16.076], [5.017, 7.206, 12.525], [3.459, 10.0, 8.623], [5.168, 1.971, 12.428], [0.466, 3.497, 6.651], [2.461, 7.602, 8.603], [2.116, 2.636, 14.392], [6.526, 1.433, 5.56], [4.643, 7.12, 16.296], [8.234, 2.994, 7.313], [7.547, 9.916, 10.614], [9.153, 5.465, 6.583], [5.93, 5.923, 12.269], [8.134, 2.445, 11.383], [6.089, 9.77, 6.794], [9.709, 2.292, 11.658], [6.463, 1.762, 13.462], [8.081, 5.749, 8.902], [0.067, 9.13, 10.931], [9.661, 6.095, 12.336], [5.876, 3.805, 6.174], [7.511, 2.84, 12.84], [0.814, 7.784, 11.49], [6.301, 5.777, 10.708], [1.984, 3.702, 10.58], [10.291, 7.312, 7.896], [7.688, 7.738, 7.371], [4.943, 3.433, 7.485], [0.907, 10.097, 17.482], [8.811, 6.591, 7.704], [9.366, 3.856, 6.431], [3.839, 0.305, 6.129], [3.815, 8.587, 10.758], [5.399, 0.698, 6.526], [3.078, 3.292, 13.302], [5.915, 1.835, 14.976], [6.135, 7.079, 15.628], [3.626, 6.136, 15.442], [0.773, 6.288, 12.165], [8.706, 6.686, 13.475], [5.242, 8.067, 8.584], [7.717, 3.572, 10.306], [1.347, 5.067, 11.231], [3.756, 8.474, 9.155], [8.5, 3.417, 5.041], [6.584, 8.789, 7.961], [3.62, 3.707, 10.8], [4.058, 8.575, 16.408], [1.533, 9.385, 6.981], [3.312, 3.668, 7.274], [7.314, 9.8, 9.01], [7.614, 1.013, 10.846], [0.505, 9.265, 9.373], [5.182, 1.82, 7.716], [0.549, 1.515, 12.099], [1.66, 2.252, 11.215], [4.293, 3.343, 12.262], [1.046, 8.33, 8.159], [0.523, 10.428, 11.8], [8.337, 9.601, 23.424], [4.839, 0.536, 24.951], [4.728, 3.639, 17.628], [1.278, 0.129, 19.539], [1.298, 9.357, 21.231], [3.145, 2.38, 17.409], [8.485, 6.853, 20.791], [4.825, 8.958, 21.248], [10.081, 2.806, 20.816], [10.084, 5.469, 23.143], [1.332, 4.35, 23.428], [3.087, 0.213, 23.14], [3.085, 5.46, 23.133], [2.959, 3.906, 19.222], [10.087, 0.218, 23.132], [8.868, 3.033, 16.962], [1.4, 5.397, 19.429], [6.587, 6.936, 24.525], [1.335, 0.535, 24.953], [10.076, 1.427, 19.199], [4.802, 0.104, 19.34], [1.332, 2.977, 24.902], [9.528, 0.63, 15.371], [6.781, 4.296, 15.937], [4.832, 2.978, 24.906], [8.154, 5.288, 19.598], [3.084, 2.934, 22.946], [3.406, 6.289, 19.851], [6.503, 2.673, 20.842], [8.334, 5.789, 24.959], [3.035, 9.344, 19.353], [10.041, 4.396, 19.474], [1.257, 6.801, 21.023], [1.268, 1.555, 21.053], [10.085, 8.192, 22.945], [6.586, 8.19, 22.942], [6.669, 8.033, 20.835], [10.086, 6.939, 24.53], [4.836, 5.787, 24.947], [6.627, 3.97, 19.192], [10.087, 2.942, 22.945], [8.242, 4.072, 21.311], [3.087, 6.934, 24.521], [3.086, 8.186, 22.937], [10.087, 1.685, 24.526], [6.588, 0.217, 23.134], [6.587, 1.683, 24.53], [3.022, 2.675, 20.871], [6.506, 1.39, 19.243], [8.337, 0.535, 24.952], [1.336, 9.6, 23.424], [3.086, 1.683, 24.53], [10.133, 7.993, 20.802], [4.804, 4.025, 21.125], [8.335, 8.23, 24.898], [2.979, 8.0, 20.835], [4.835, 8.228, 24.895], [8.338, 2.977, 24.9], [4.835, 4.346, 23.427], [6.587, 5.465, 23.136], [8.336, 4.352, 23.43], [9.078, 6.028, 14.936], [8.319, 9.325, 21.302], [6.138, 6.27, 20.027], [1.338, 8.229, 24.896], [4.837, 9.6, 23.424], [4.743, 1.407, 20.975], [8.232, 0.186, 19.57], [1.338, 5.788, 24.954], [8.321, 1.61, 21.024], [6.581, 2.938, 22.949], [0.165, 7.081, 18.812], [6.541, 9.353, 19.334], [0.032, 8.418, 17.367], [4.551, 10.359, 15.269], [4.639, 0.885, 17.438], [6.642, 2.377, 17.034], [8.204, 9.818, 14.854], [9.9, 1.566, 17.044], [0.971, 1.756, 13.656], [4.784, 5.025, 19.074], [2.943, 1.343, 19.194], [8.982, 8.616, 16.447], [1.15, 2.285, 17.342], [8.111, 6.106, 17.787], [4.888, 6.288, 17.698], [6.653, 9.806, 15.75], [8.305, 0.572, 17.628], [7.367, 0.369, 13.46], [3.004, 1.734, 15.435], [8.647, 8.295, 13.731], [1.521, 3.92, 15.189], [9.933, 9.375, 19.328], [1.372, 4.079, 21.261], [1.74, 5.377, 17.413], [7.533, 5.892, 16.042], [7.24, 6.083, 13.207], [1.811, 5.795, 15.539]]}, "structure_after_r2SCAN": {"cell_angstrom": [10.5, 10.5, 30.0], "elements": "O O Si O Si Si Si O O O O Si O O O O O O O Si O Si O Si O Si Si O O Si O Si O O O O O Si O O Si O Si Si O O Si O O O O Si Si O O O Si O Si O O O O O O O O Si O Si Si O Hf O O Hf O Hf O O Hf O Hf O O O O O Hf Hf O O Hf O O O O Hf O O Hf O O O O O O O Hf Hf O O O O Hf O Hf O Hf Hf O O Hf Hf Hf O O Hf O O Hf O Hf O O O O Hf O Hf O O O O O Ta Y O Y Ta Ta O Ta O O O O O O O O O O O O O O Ta O Ta", "tags": "01110001101101101001010101101101101111000100010111111011000110001001110122111111122221211221121121211211112212212122222112221121222221112211212111111111111111111111111111", "positions_angstrom": [[1.367, 3.552, 9.072], [1.083, 6.143, 13.651], [6.932, 4.797, 9.598], [4.998, 4.505, 12.746], [2.68, 0.043, 7.277], [1.785, 3.06, 7.576], [7.221, 2.867, 5.961], [4.266, 9.578, 13.178], [8.847, 9.088, 10.974], [1.906, 1.447, 7.509], [6.223, 9.112, 11.338], [4.792, 8.662, 11.99], [5.672, 4.278, 8.664], [0.616, 7.411, 16.085], [4.958, 7.141, 12.554], [3.459, 10.0, 8.623], [4.999, 1.88, 12.339], [0.466, 3.497, 6.651], [2.461, 7.602, 8.603], [1.864, 2.528, 14.34], [6.526, 1.433, 5.56], [4.242, 6.961, 16.349], [8.234, 2.994, 7.313], [7.453, 9.86, 10.616], [9.153, 5.465, 6.583], [5.801, 5.813, 12.307], [7.974, 2.375, 11.401], [6.089, 9.77, 6.794], [9.552, 2.209, 11.611], [6.234, 1.599, 13.41], [8.081, 5.749, 8.902], [-0.029, 9.067, 10.895], [9.406, 5.94, 12.303], [5.876, 3.805, 6.174], [7.33, 2.694, 12.874], [0.605, 7.664, 11.454], [6.307, 5.728, 10.782], [1.858, 3.642, 10.598], [10.291, 7.312, 7.896], [7.688, 7.738, 7.371], [4.943, 3.433, 7.485], [0.289, 9.928, 17.487], [8.811, 6.591, 7.704], [9.366, 3.856, 6.431], [3.839, 0.305, 6.129], [3.74, 8.505, 10.753], [5.399, 0.698, 6.526], [2.917, 3.139, 13.311], [5.597, 1.601, 14.9], [5.716, 6.831, 15.667], [3.181, 6.041, 15.486], [0.518, 6.183, 12.135], [8.534, 6.47, 13.538], [5.242, 8.067, 8.584], [7.632, 3.528, 10.332], [1.166, 4.968, 11.264], [3.756, 8.474, 9.155], [8.5, 3.417, 5.041], [6.584, 8.789, 7.961], [3.479, 3.661, 10.818], [3.727, 8.444, 16.483], [1.533, 9.385, 6.981], [3.312, 3.668, 7.274], [7.314, 9.8, 9.01], [7.447, 0.947, 10.884], [0.505, 9.265, 9.373], [5.182, 1.82, 7.716], [0.386, 1.43, 12.037], [1.514, 2.177, 11.185], [4.125, 3.25, 12.262], [1.046, 8.33, 8.159], [0.434, 10.34, 11.79], [7.651, 9.238, 23.372], [4.153, 0.173, 24.899], [4.108, 3.463, 17.533], [0.645, -0.149, 19.533], [0.633, 9.037, 21.199], [2.549, 2.172, 17.356], [7.837, 6.564, 20.674], [4.157, 8.609, 21.212], [9.429, 2.515, 20.762], [9.398, 5.106, 23.09], [0.646, 3.986, 23.376], [2.401, -0.15, 23.087], [2.399, 5.097, 23.081], [2.323, 3.624, 19.165], [9.401, -0.145, 23.079], [8.289, 2.836, 16.913], [0.75, 5.116, 19.373], [5.9, 6.573, 24.472], [0.648, 0.172, 24.9], [9.488, 1.2, 19.138], [4.149, -0.18, 19.223], [0.646, 2.614, 24.85], [9.105, 0.408, 15.362], [6.287, 4.065, 15.788], [4.145, 2.615, 24.854], [7.502, 4.986, 19.515], [2.398, 2.571, 22.894], [2.756, 5.995, 19.821], [5.852, 2.36, 20.782], [7.648, 5.425, 24.906], [2.372, 9.061, 19.323], [9.399, 4.118, 19.435], [0.588, 6.482, 20.988], [0.623, 1.244, 21.04], [9.399, 7.828, 22.893], [5.899, 7.826, 22.889], [6.01, 7.73, 20.776], [9.4, 6.576, 24.478], [4.15, 5.424, 24.895], [5.982, 3.659, 19.126], [9.401, 2.579, 22.892], [7.574, 3.753, 21.248], [2.401, 6.57, 24.469], [2.4, 7.823, 22.885], [9.401, 1.322, 24.474], [5.901, -0.146, 23.082], [5.901, 1.32, 24.477], [2.373, 2.372, 20.806], [5.859, 1.089, 19.199], [7.651, 0.172, 24.9], [0.65, 9.237, 23.371], [2.4, 1.32, 24.478], [9.478, 7.695, 20.736], [4.141, 3.703, 21.082], [7.649, 7.867, 24.846], [2.311, 7.697, 20.787], [4.149, 7.865, 24.843], [7.652, 2.614, 24.848], [4.149, 3.982, 23.375], [5.901, 5.101, 23.084], [7.65, 3.989, 23.378], [8.89, 5.782, 14.99], [7.642, 9.009, 21.246], [5.514, 5.929, 20.035], [0.652, 7.866, 24.844], [4.151, 9.236, 23.371], [4.074, 1.087, 20.894], [7.568, -0.114, 19.476], [0.652, 5.424, 24.901], [7.681, 1.29, 20.944], [5.895, 2.575, 22.897], [-0.418, 6.85, 18.77], [5.879, 9.052, 19.272], [-0.49, 8.204, 17.343], [4.169, 10.175, 15.216], [4.074, 0.692, 17.392], [6.08, 2.2, 16.992], [7.824, 9.592, 14.781], [9.336, 1.372, 17.019], [0.703, 1.694, 13.606], [4.145, 4.77, 19.03], [2.283, 1.072, 19.11], [8.476, 8.343, 16.406], [0.562, 2.136, 17.222], [7.541, 5.75, 17.683], [4.36, 6.109, 17.748], [6.243, 9.543, 15.609], [7.691, 0.383, 17.566], [7.118, 0.202, 13.391], [2.632, 1.551, 15.396], [8.413, 8.079, 13.711], [1.281, 3.789, 15.166], [9.297, 9.124, 19.291], [0.716, 3.757, 21.211], [1.185, 5.207, 17.393], [7.13, 5.61, 15.876], [7.032, 5.858, 13.394], [1.377, 5.684, 15.534]]}, "run_times": ["melt and quench of 2 cells with the learned potential PET-MAD, 64 runs (170 atoms): 2,291 to 6,774 s each on 4 vCPUs (AMD EPYC, Intel Xeon).", "r²SCAN relaxation, 128 runs (170 atoms): 118 to 1,296 s each on 16 vCPUs (AMD EPYC, Intel Xeon).", "HSE06 single point, 4 runs (170 atoms): 442 to 1,157 s each on 16 vCPUs (AMD EPYC)."]}